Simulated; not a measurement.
{"formula": "NaHf2VF11", "space_group": "C2/m", "property": "magnetocrystalline anisotropy and orbital moments", "method": {"name": "r²SCAN with spin–orbit coupling, in the projected form, by second variation", "program": "dft", "known_error": "On insulators with first-row d³ or high-spin d⁵ ions in our tests, it missed the measured anisotropy by up to 0.35 meV per magnetic atom. On eight of those in the DFT code, second variation missed by up to 0.13 meV, which was half of that crystal's measured value, and gave the wrong sign for one with a tiny anisotropy. r²SCAN has no unique form for spins that can tilt. On 60 random magnets with small cells, in the DFT code but with older PAW data and coarser k-meshes, the spin–orbit part in its multicollinear form, which we trust less, differed from the projected form's by a median of 21%, and had the other sign for 6. In the projected form, second variation came within 10% of self-consistent runs for 56 of the 58 of those that had both."}, "notes": ["In the calculated order, spins are opposed in all of the V–V pairs at 5.69 Å and in none at 6.75 Å. The real crystal's pattern can be another.", "Spin–orbit coupling is added to the collinear state by second variation. In r²SCAN the spin moments within atomic spheres are V ±2.27 μB. This calculation leaves out the U, so its moments and gap differ from the ground state's. Without spin–orbit coupling, and on a rough k-mesh, the gap is about 2.4 eV.", "With so heavy an element, second variation can be a third off a self-consistent result.", "The anisotropy is for 0 K, and includes the dipolar energy. We haven't tested the orbital moments against measurements.", "The remaining notes are on the crystal's structure and ground state.", "In our tests on five chlorides and bromides, the gap in r²SCAN with a U was up to 1.5 eV too narrow. We have tested no fluoride, whose gap may be several eV too narrow.", "r²SCAN+U can choose the wrong magnetic order, or give one to a crystal that really has none."], "caution": "Some of these results are doubtful; see the notes after them.", "structure": {"cell": {"a": 9.158, "b": 6.755, "c": 7.754, "beta": 116.2}, "sites": [["Na", "2a", 0, 0, 0], ["Hf", "4i", 0.4967, 0, 0.7664], ["V", "2c", 0, 0, 0.5], ["F", "2d", 0, 0.5, 0.5], ["F", "4g", 0, 0.3303, 0], ["F", "4i", 0.2523, 0, 0.649], ["F", "4i", 0.2661, 0, 0.1072], ["F", "8j", 0.0127, 0.2078, 0.3072]], "relaxed_in": "r²SCAN+U (U = 1 eV on V)", "starting_structure": "a measured one from the Crystallography Open Database"}, "values": {"anisotropy_constant_MJ_per_m3": 0.036, "anisotropy_energy_meV_per_magnetic_atom": 0.049, "easy_axis": "[0.06 0 1]", "hard_axis": "[1 0 0.45]", "direction_is_clear_of_the_known_error": false, "orbital_moments_μB": {"spins along [0.06 0 1]": {"V": -0.034}, "spins along b": {"V": -0.031}}}, "ground_state": {"method": "r²SCAN+U", "program": "dft", "energy_above_hull_meV_per_atom": 0, "magnetic_order": "antiferromagnetic"}, "notes_on_the_results": {"notes": ["The easiest direction comes out as [0.06 0 1]. Spins along b cost 0.049 meV per magnetic atom more, and along [1 0 0.45], the hardest, 0.075. The barrier between the first two is K = 0.0365 MJ/m³. K is less than semilocal functionals usually miss by in an insulator, so which direction is easier isn't settled.", "In meV per magnetic atom, the energy along b less that along [0.06 0 1] is made of +0.048 from spin–orbit coupling in second variation and +0.001 from the dipolar fields between the atoms (without a sample's shape). Half the change in each element's spin–orbit energy is Na +0.000, Hf +0.033, V +0.015, F +0.001. That splits what two elements cause together equally between them, and would add up to the first part if second order were exact.", "Orbital moments are means over a site's atoms, projected on orthogonalised (Löwdin) atomic orbitals, in second variation, and positive where parallel to the atom's spin.", "The dipolar part is summed over the spin density of the run without spin–orbit coupling. It leaves out each atom's field on itself, taking an atom to be all the points that lie nearest to it. With touching spheres as the atoms, it would be −0.003 meV per magnetic atom, in place of +0.001.", "In its projected form, r²SCAN sees the spin density only along the direction that is being tested, so a tilt of the spins away from that direction has no exchange field.", "The finest k-mesh has 240 points, with a smearing of 0.05 eV. The directions are compared by their free energies at that smearing. The PAW data and the cutoff, of 627 eV, are the defaults of the DFT code."]}, "run_times": {"this_property": ["r²SCAN single point (30 atoms, 30 k-points, spin-polarised): 46 s on 8 vCPUs (Intel Xeon).", "NumPy and SciPy, dipolar sum over the spin density: 15 s on 8 vCPUs (Intel Xeon).", "r²SCAN single point with force-theorem magnetic anisotropy, continued from the converged state, 2 runs (30 atoms, 30 k-points, spin-polarised): 1.7 min and 4.3 min (240-point k-mesh for the non-self-consistent bands) on 8 vCPUs (Intel Xeon).", "Together these used 57 vCPU-minutes."]}}